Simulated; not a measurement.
{"molecule": "BMe2(NH3)", "what": "The cross section and rate for the ionisation of amminedimethylboron by electrons, with its polarisability, in the gas", "formula": "C2H9BN", "ligands": {"Me": "methyl", "NH3": "ammine"}, "about": "Each species is calculated as one molecule in vacuum, in its lowest form found. Molecules are chosen to fill series, and some have never been made.", "series": ["The ions of MMe2(NH3), in the gas", "The ions of B(NH3)X2, in the gas", "The ions of BMe2L (L neutral), in the gas", "The ions of BMeₙ(NH3), in the gas"], "method": {"structure": "The lowest form found of the neutral, a doublet, from starts that the learned potential OrbMol-v2 proposed. It was relaxed in ωB97X-D3(BJ), in PySCF.", "cross_section": "The binary-encounter-Bethe (BEB) model of Kim and Rudd (Phys. Rev. A 50, 3954), a formula with no fitted constant, on the binding and kinetic energies of Hartree–Fock orbitals from PySCF 2.15.1. Those are in def2-TZVP. The level with the largest share (100%) of the orbital that ωB97X-D3(BJ)'s ion lacks is moved to ωB97M-V's vertical ionisation energy, as is any that lies above that, and the others keep Hartree–Fock's energies, which are often too deep. The rates depend strongly on those levels, so they're rougher than the peak. It's the total over all the ions that a collision gives, but leaves out excitation followed by autoionisation. Orbitals of like energies are listed together.", "on_G₀W₀'s_levels": "The same sum, on ωB97X-D3(BJ)'s orbitals in that basis, with their binding energies from PySCF's G₀W₀ (density-fitted, by analytic continuation), and with no level moved. Each estimates a band of the photoelectron spectrum, without spin–orbit coupling, though beyond about 20 eV a real band often breaks up into satellites. Levels that DFT puts deeper than 40 eV only keep DFT's energies, and are marked so. A level's make-up is Löwdin's, in the free atoms' orbitals. Each spin has levels of its own, which only roughly stand for the ion's multiplets.", "dipole_and_polarisability": "ωB97M-V without its VV10 term, in PySCF, with all electrons in x2c-TZVPPall and diffuse functions. The polarisability is the electronic part alone, from the dipole in small static fields."}, "checks_against_measurements": ["On 13 measured peak cross sections of main-group molecules (etchants, CO2 and halides of Si, Ga, Ge and Sn), BEB on Hartree–Fock's levels is off by a mean of 1.54 Å² (20.6%), and it misses the limits that were set beforehand (20% in values, 50% in their differences, and 85% of those with the right sign). Its mean signed error is -9.8%, and its largest is 3.71 Å². Its differences between related molecules are 38% off, and 10 of the 11 that are clearly not zero have the right sign. On those 13, BEB on G₀W₀'s levels is off by 22.7%, and misses the limits too. On 7 more (alcohols, oxides of nitrogen and C2H2), which are too few to judge, the two are off by 12.5% and 20.6%, or 16.1% and 19.5% with a rough value for SiMe4.", "The rates, and the cross sections away from the peak, aren't checked.", "On 240 measured photoelectron bands up to 20 eV, of 50 small closed-shell molecules with no metal (matched in order), G₀W₀ is off by a mean of 0.24 eV (1.6%) and at most 1.0 eV, which passes the limit of 3% that was set beforehand. On 58 measured first bands of closed shells, many with heavy atoms, G₀W₀ is off by a mean of 0.15 eV (1.3%) and at most 0.5 eV, which passes the limit of 3% that was set beforehand. Radicals' aren't checked.", "On 16 measured polarisabilities (of hydrides, halides, three metallocenes and OsO4), ωB97M-V is off by a mean of 0.31 Å³ (3.6%), which passes the limit of 6% that was set beforehand, as do its trends. It had no case like this one, so this counts as unchecked."], "vertical_ionisation_energy_eV": {"ωB97M-V": 5.34, "PBE0-D3(BJ)": 5.56, "r²SCAN-D4": 5.62, "B2GP-PLYP-D3(BJ)": 5.43, "CCSD(T)": 5.48}, "Hartree–Fock_orbitals_[binding_eV,kinetic_eV,electrons]": [[6.1, 22.7, 1, "moved to the ionisation energy"], [11.3, 32.2, 2], [12.5, 35.4, 2], [13.5, 26.0, 4], [13.9, 24.5, 1], [14.4, 24.4, 2], [14.7, 26.0, 1], [17.9, 38.0, 1], [18.4, 36.7, 1], [19.7, 36.3, 4], [24.1, 33.2, 2], [25.1, 32.5, 2], [34.0, 49.4, 2], [205.1, 296.7, 2], [303.8, 435.9, 4], [425.7, 601.8, 2]], "BEB_cross_section_Å²": {"8 eV": 0.955, "10 eV": 1.51, "12 eV": 1.99, "15 eV": 3.18, "20 eV": 5.64, "30 eV": 9.2, "50 eV": 11.9, "70 eV": 12.3, "100 eV": 11.7, "200 eV": 9.03, "500 eV": 5.19, "1000 eV": 3.12}, "its_peak": {"eV": 67, "Å²": 12.3}, "BEB_rate_coefficient_for_Maxwellian_electrons_m³_per_s": {"kT = 2 eV": {"value": 2.1e-15, "with_the_methods'_highest_and_lowest_ionisation_energies": [1.7e-15, 2.1e-15]}, "kT = 3 eV": {"value": 7.5e-15, "with_the_methods'_highest_and_lowest_ionisation_energies": [6.5e-15, 7.5e-15]}, "kT = 5 eV": {"value": 2.8e-14, "with_the_methods'_highest_and_lowest_ionisation_energies": [2.5e-14, 2.8e-14]}, "kT = 10 eV": {"value": 1e-13, "with_the_methods'_highest_and_lowest_ionisation_energies": [9.9e-14, 1e-13]}}, "on_G₀W₀'s_levels": {"G₀W₀_levels_[binding_eV,kinetic_eV,electrons,make-up]": [[5.5, 23.0, 1, "65% B 2p"], [10.5, 32.8, 2, "62% C 2p"], [11.7, 36.5, 2, "49% C 2p"], [12.9, 26.6, 4, "57% C 2p, 39% H 1s"], [13.3, 24.8, 1, "57% C 2p, 35% H 1s"], [13.7, 25.3, 3, "57% C 2p, 30% H 1s"], [16.6, 38.0, 2, "56% N 2p"], [18.7, 37.1, 4, "65% N 2p, 30% H 1s"], [21.3, 33.9, 2, "48% C 2s, 35% H 1s"], [22.0, 33.2, 2, "48% C 2s, 33% H 1s"], [30.1, 50.2, 2, "60% N 2s, 31% H 1s"], [184.9, 296.3, 2, "99% B 1s", "DFT's"], [278.0, 435.5, 4, "99% C 1s", "DFT's"], [394.3, 601.3, 2, "100% N 1s", "DFT's"]], "BEB_cross_section_Å²": {"8 eV": 0.819, "10 eV": 1.35, "12 eV": 1.95, "15 eV": 3.5, "20 eV": 6.26, "30 eV": 10.2, "50 eV": 13.0, "70 eV": 13.3, "100 eV": 12.7, "200 eV": 9.72, "500 eV": 5.57, "1000 eV": 3.35}, "its_peak": {"eV": 66, "Å²": 13.4}, "BEB_rate_coefficient_for_Maxwellian_electrons_m³_per_s": {"kT = 2 eV": 1.9e-15, "kT = 3 eV": 7.3e-15, "kT = 5 eV": 2.9e-14, "kT = 10 eV": 1.1e-13}, "agreement": "Its first level, at 5.53 eV, is 4% above ωB97M-V's vertical ionisation energy. Its peak is 9% above that on Hartree–Fock's levels, and its rate at kT = 3 eV is 3% below theirs."}, "in_ωB97M-V": {"dipole_moment_D": 4.57, "mean_polarisability_Å³": 11.7}, "atoms_in_ωB97X-D3(BJ)_Å": "B 0.000 0.000 0.000; C -1.355 0.646 0.543; H -1.195 1.124 1.523; H -1.738 1.448 -0.128; H -2.182 -0.075 0.679; C 1.295 0.906 -0.224; H 1.114 1.727 -0.955; H 1.595 1.398 0.715; H 2.182 0.353 -0.584; N -0.327 -0.793 -1.398; H 0.492 -1.305 -1.714; H -0.608 -0.154 -2.152; H -1.082 -1.459 -1.259", "run_times": ["ωB97X-D3(BJ) relaxations of a neutral species, with its vibrations, and its single points in four functionals and with spin–orbit coupling, and its ions at that structure, its Hartree–Fock orbitals and its dipole in small fields, in PySCF (13 atoms): 474 s on 4 vCPUs (AMD EPYC).", "ωB97X-D3(BJ) single points of a neutral and its cation, with the neutral's Hartree–Fock orbitals and G0W0 levels, in PySCF (13 atoms): 68 s on 4 vCPUs (Intel Xeon)."]}